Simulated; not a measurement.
{"material": "amorphous SiO₂/largely crystalline HfO₂ with an oxide layer of Dy, at 3.6×10¹⁴ cations/cm²", "family": "thinner and thicker dipole layers between amorphous silica and largely crystalline hafnia", "design": {"dopant": "Dy", "codopant": null, "share": 50, "cations": 4}, "added_cations_1e14_per_cm2": {"Dy": 3.63}, "method": "Learned potentials made this structure. NEP89 quenched the two films, and PET-MAD relaxed them, and then, with every mass set to 25 u, melted the middle of the stack at 5000 K, held it at 3200 K for 4.5 ps, cooled it to 1400 K in 9 ps and then to 100 K, and relaxed it. r²SCAN in our DFT code at 500 eV (PAW, Γ point, dipole correction) then relaxed it for up to 12 steps, towards 0.12 eV/Å. Atoms tagged 0 stayed where the potentials put them, and those tagged 2 moved as one body. The undoped stacks' and crystalline oxides' values were calculated beforehand in our DFT code, with the same PAW files. A threshold shift is the vacuum step of a blank, which is the same stack with a layer of HfO₂, less this stack's. The learned potential is poor for open 4f shells, so it melted Y in place of Dy, and only the DFT relaxation tells the two apart. There Dy is trivalent, with its 4f electrons held in the core, so their levels are left out of the gap. The blank's layer has as many cations as this one. What HSE06 adds to the blank is taken from a blank with eight. No cell was tested for whether bonds still join the silica to the hafnia.", "check_against_measurements": "At this dose the method failed its check. With La, Al and Y, mean shifts from the blank were 0.165 V off, where predicting no shift gives 0.166, though the three came out in the measured order. From the stack with no layer, which wasn't the check's zero, they were 0.05 V off. The measured values were interpolated or scaled from other doses, and the other elements and quantities are unchecked at this one. Measured with Dy alone, in other stacks: about −0.25 V from a 1 nm cap, of which an unknown share reached the interface (Van Elshocht et al., Journal of Vacuum Science and Technology B 27, 209, 2009).", "limits": "There is no silicon channel, gate metal or fixed charge, and the layer was put at the interface by hand. The potentials have no explicit long-range electrostatics. PET-MAD's energies favour large dipoles more than r²SCAN's do, so it probably exaggerates differences between layers. The slab's free faces can set its gap. The melt's height is fixed by an assumed volume for each oxide, which the added thickness mostly repeats.", "note": "This is one small glass. Its step scatters from glass to glass by 0.6 to 1.2 V, depending on the layer, so only the mean of many is a prediction. A state's shares are as our DFT code divides it among the atoms, and another division would give other shares.", "caution": "Some of these results are doubtful; see the notes after them.", "zero_of_the_shifts": "The blank only adds HfO₂ to HfO₂, which should shift nothing, yet its vacuum step lies 0.21 ± 0.05 V from that of the stack with no layer, for an unknown cause. So the zero of these shifts is unsure by about that much, and those from the blank were mostly more negative than the measured ones. This layer's mean shift is negative from the blank and positive from the stack with no layer, so the calculation doesn't show which way it moves a threshold.", "threshold_shift_of_all_cells_V": {"mean": -0.096, "standard_error": 0.072, "cells": 127, "mean_from_the_stack_with_no_layer": 0.116}, "r2SCAN": {"vacuum_step_hafnia_less_silica_eV": -1.938, "slab_gap_eV": 3.622, "highest_filled_state_shares": {"O": 0.96, "Si": 0.02, "Hf": 0.0, "Dy": 0.02}, "lowest_empty_state_shares": {"O": 0.39, "Si": 0.0, "Hf": 0.61, "Dy": 0.0}, "threshold_shift_V": 0.516, "largest_force_left_eV_per_angstrom": 0.964, "dopants": {"Dy": {"effective_coordination_number": 5.66, "oxygen_bond_angstrom": 2.295, "share_of_its_oxygens_on_Si": 0.65, "share_of_its_oxygens_on_Hf": 0.59}}, "Si_O_Si_bridges": 42, "oxygens_on_one_Si": 12, "O_O_bonds": 0}, "HSE06_on_that_structure": {"vacuum_step_hafnia_less_silica_eV": -2.108, "slab_gap_eV": 4.659}, "structure_from_the_learned_potentials": {"cell_angstrom": [10.5, 10.5, 28.0], "elements": "O Si Si Si O O O Si O O O O O O O Si O O Si Si O O Si O O Si O O Si O Si O Si O Si O O O Si O O O O O Si Si O O O Si O O O O Si O O Si O O O O O Si O Si O Si Si Si O O O O Hf O O O Hf Hf O Hf O Hf Hf O O Hf O O O O Hf O O O O Hf Hf O O O Hf O O Hf O O O O Hf O Hf Hf O O Hf Hf Hf O O O O O O O O O Hf O O Hf Hf Hf Hf O O O O Hf O O O O O O O Dy O O Dy Dy Dy O", "tags": "0001010110010101001110110111000101111000000100001001010101111010110001011212121111122222121211121222222211212221121212112122121111212212112221111111111111", "positions_angstrom": [[7.743, 0.365, 5.615], [9.655, 6.299, 8.234], [7.18, 1.645, 6.49], [8.48, 6.789, 11.029], [1.966, 5.513, 5.817], [0.813, 2.674, 10.756], [10.245, 7.582, 7.449], [2.33, 9.26, 10.37], [1.492, 0.093, 10.841], [6.762, 8.245, 5.421], [7.498, 1.3, 8.068], [9.465, 1.021, 10.377], [8.402, 5.485, 7.584], [5.987, 9.36, 12.422], [0.429, 5.288, 8.156], [8.746, 1.539, 11.765], [3.124, 0.401, 6.842], [3.268, 7.054, 7.58], [4.558, 8.627, 12.197], [2.203, 3.166, 11.374], [4.595, 6.207, 9.761], [9.973, 4.476, 5.864], [5.58, 6.032, 11.041], [4.924, 7.038, 12.119], [5.882, 6.712, 7.408], [1.839, 4.825, 13.916], [8.39, 8.281, 11.704], [7.145, 10.042, 10.159], [1.796, 0.036, 7.712], [5.55, 1.588, 6.291], [4.544, 6.226, 8.166], [1.651, 7.999, 11.123], [3.195, 3.532, 8.258], [9.399, 6.802, 9.711], [6.666, 3.465, 12.579], [7.473, 2.5, 11.5], [0.294, 4.524, 14.268], [1.057, 1.199, 8.606], [6.973, 10.341, 8.617], [4.412, 6.795, 5.282], [4.245, 4.676, 7.784], [9.366, 8.758, 5.43], [4.045, 2.17, 8.367], [2.943, 3.633, 9.958], [7.913, 9.271, 6.01], [8.308, 4.665, 6.186], [7.144, 5.593, 5.383], [2.264, 9.379, 8.757], [7.692, 4.009, 13.711], [2.872, 6.86, 6.002], [5.365, 10.351, 8.259], [6.987, 6.547, 10.458], [7.734, 9.245, 7.659], [3.903, 9.254, 10.822], [6.051, 6.814, 5.796], [2.445, 1.929, 12.646], [7.751, 3.126, 6.16], [7.386, 9.529, 11.664], [9.781, 2.082, 12.819], [0.617, 1.306, 14.859], [2.279, 6.342, 14.024], [1.903, 3.441, 7.246], [8.996, 5.817, 12.142], [0.908, 4.65, 6.723], [2.256, 4.406, 12.388], [1.756, 0.883, 13.73], [0.64, 10.018, 6.741], [0.274, 8.526, 6.25], [4.538, 0.976, 7.409], [0.556, 1.213, 10.137], [1.712, 7.989, 5.612], [8.23, 0.129, 12.513], [8.912, 4.409, 18.729], [2.164, 5.878, 20.897], [7.311, 7.875, 17.138], [10.137, 2.383, 20.691], [0.333, 9.694, 16.621], [2.165, 9.379, 20.9], [4.559, 9.258, 18.52], [4.716, 2.533, 18.531], [2.93, 0.705, 14.931], [10.34, 5.939, 18.541], [10.386, 7.759, 13.977], [3.631, 9.377, 22.297], [6.295, 0.634, 21.196], [7.41, 2.386, 20.898], [4.883, 5.884, 20.713], [6.295, 7.632, 21.196], [3.729, 7.473, 18.208], [4.926, 0.631, 22.67], [5.88, 2.545, 16.79], [7.741, 4.134, 22.714], [10.171, 9.227, 18.452], [5.706, 0.743, 18.899], [0.956, 4.072, 19.056], [7.408, 9.384, 20.901], [5.867, 9.412, 16.937], [3.631, 2.377, 22.298], [8.888, 2.383, 22.278], [10.18, 7.633, 22.645], [7.739, 0.635, 22.713], [10.136, 5.882, 20.69], [3.63, 5.878, 22.295], [4.882, 9.383, 20.714], [9.032, 7.358, 18.044], [10.014, 2.557, 18.661], [2.483, 7.627, 22.714], [6.158, 7.704, 19.089], [2.483, 4.128, 22.713], [4.926, 7.629, 22.671], [1.051, 0.628, 21.178], [6.392, 5.937, 17.159], [1.682, 7.986, 13.104], [1.051, 4.128, 21.176], [3.202, 2.211, 17.213], [2.482, 0.627, 22.718], [7.432, 4.103, 17.402], [8.888, 5.882, 22.278], [1.722, 0.717, 16.701], [0.831, 7.669, 19.1], [10.181, 4.129, 22.646], [8.142, 0.81, 15.416], [10.178, 0.632, 22.646], [4.926, 4.131, 22.672], [6.042, 4.055, 19.07], [4.884, 2.384, 20.715], [2.992, 10.187, 17.87], [3.662, 4.458, 18.221], [2.028, 4.082, 17.086], [0.954, 5.689, 16.958], [2.165, 2.376, 20.9], [4.924, 6.024, 18.616], [1.05, 7.629, 21.176], [8.886, 9.382, 22.278], [7.12, 0.634, 17.053], [7.41, 5.883, 20.899], [8.059, 7.947, 15.356], [8.67, 4.568, 16.031], [7.741, 7.632, 22.712], [6.295, 4.133, 21.196], [10.136, 9.382, 20.691], [5.532, 2.595, 13.343], [0.472, 0.663, 18.91], [8.236, 2.141, 17.869], [1.069, 9.969, 13.351], [3.504, 8.824, 13.376], [2.725, 3.985, 15.099], [9.391, 2.796, 14.746], [0.606, 2.562, 16.974], [8.267, 9.739, 17.934], [4.31, 2.418, 14.945], [9.039, 6.024, 14.238], [9.563, 9.682, 14.536], [5.827, 4.591, 11.713]]}, "structure_after_r2SCAN": {"cell_angstrom": [10.5, 10.5, 28.0], "elements": "O Si Si Si O O O Si O O O O O O O Si O O Si Si O O Si O O Si O O Si O Si O Si O Si O O O Si O O O O O Si Si O O O Si O O O O Si O O Si O O O O O Si O Si O Si Si Si O O O O Hf O O O Hf Hf O Hf O Hf Hf O O Hf O O O O Hf O O O O Hf Hf O O O Hf O O Hf O O O O Hf O Hf Hf O O Hf Hf Hf O O O O O O O O O Hf O O Hf Hf Hf Hf O O O O Hf O O O O O O O Dy O O Dy Dy Dy O", "tags": "0001010110010101001110110111000101111000000100001001010101111010110001011212121111122222121211121222222211212221121212112122121111212212112221111111111111", "positions_angstrom": [[7.743, 0.365, 5.615], [9.655, 6.299, 8.234], [7.18, 1.645, 6.49], [8.493, 6.753, 11.136], [1.966, 5.513, 5.817], [0.745, 2.969, 10.617], [10.245, 7.582, 7.449], [2.469, 9.522, 10.355], [1.914, 0.524, 10.798], [6.762, 8.245, 5.421], [7.498, 1.3, 8.068], [9.644, 1.073, 10.413], [8.402, 5.485, 7.584], [6.184, 9.26, 12.368], [0.429, 5.288, 8.156], [8.712, 1.672, 11.614], [3.124, 0.401, 6.842], [3.268, 7.054, 7.58], [4.676, 8.738, 12.181], [2.054, 3.71, 11.221], [4.58, 6.395, 9.742], [9.973, 4.476, 5.864], [5.503, 6.156, 11.029], [4.837, 7.104, 12.172], [5.882, 6.712, 7.408], [1.777, 5.593, 13.584], [8.591, 8.278, 11.818], [7.3, 9.99, 10.134], [1.796, 0.036, 7.712], [5.55, 1.588, 6.291], [4.544, 6.226, 8.166], [1.58, 8.543, 11.294], [3.195, 3.532, 8.258], [9.368, 6.674, 9.778], [6.3, 3.33, 12.234], [7.4, 2.56, 11.256], [0.297, 5.434, 14.188], [1.057, 1.199, 8.606], [6.973, 10.341, 8.617], [4.412, 6.795, 5.282], [4.245, 4.676, 7.784], [9.366, 8.758, 5.43], [4.045, 2.17, 8.367], [2.927, 3.875, 9.865], [7.913, 9.271, 6.01], [8.308, 4.665, 6.186], [7.144, 5.593, 5.383], [2.264, 9.379, 8.757], [6.88, 3.858, 13.686], [2.872, 6.86, 6.002], [5.365, 10.351, 8.259], [6.964, 6.713, 10.617], [7.734, 9.245, 7.659], [4.032, 9.281, 10.762], [6.051, 6.814, 5.796], [2.43, 2.769, 12.532], [7.751, 3.126, 6.16], [7.568, 9.538, 11.651], [9.593, 2.39, 12.729], [0.652, 2.442, 14.706], [2.25, 7.088, 13.774], [1.903, 3.441, 7.246], [8.856, 5.852, 12.388], [0.908, 4.65, 6.723], [1.9, 5.127, 12.012], [1.873, 1.878, 13.752], [0.64, 10.018, 6.741], [0.274, 8.526, 6.25], [4.538, 0.976, 7.409], [0.71, 1.418, 10.145], [1.712, 7.989, 5.612], [8.291, 0.269, 12.44], [9.012, 5.868, 18.206], [2.173, 7.296, 20.658], [7.362, 9.215, 16.934], [10.146, 3.8, 20.451], [0.387, 10.967, 16.488], [2.174, 10.796, 20.66], [4.621, 10.628, 18.29], [4.733, 3.906, 18.289], [3.047, 1.85, 14.927], [10.507, 7.324, 18.274], [10.553, 8.836, 14.077], [3.639, 10.795, 22.058], [6.304, 2.052, 20.956], [7.419, 3.803, 20.658], [4.891, 7.301, 20.474], [6.304, 9.05, 20.956], [3.788, 8.858, 17.957], [4.934, 2.049, 22.43], [5.896, 3.8, 16.554], [7.75, 5.552, 22.475], [10.181, 10.574, 18.279], [5.749, 2.13, 18.715], [1.025, 5.487, 18.819], [7.416, 10.801, 20.661], [5.936, 10.79, 16.7], [3.639, 3.794, 22.058], [8.896, 3.8, 22.039], [10.188, 9.05, 22.405], [7.748, 2.053, 22.474], [10.144, 7.299, 20.451], [3.638, 7.295, 22.056], [4.891, 10.8, 20.475], [9.13, 8.714, 17.814], [10.066, 3.996, 18.395], [2.491, 9.044, 22.474], [6.205, 9.083, 18.856], [2.491, 5.545, 22.474], [4.934, 9.046, 22.431], [1.059, 2.045, 20.939], [6.476, 7.304, 16.946], [1.791, 8.898, 13.203], [1.059, 5.545, 20.936], [3.134, 3.542, 17.165], [2.491, 2.045, 22.479], [7.411, 5.416, 17.086], [8.896, 7.299, 22.038], [1.724, 2.054, 16.623], [0.922, 9.064, 18.871], [10.19, 5.547, 22.407], [8.345, 1.971, 15.371], [10.187, 2.05, 22.406], [4.934, 5.549, 22.432], [6.055, 5.445, 18.823], [4.892, 3.802, 20.475], [3.028, 11.542, 17.771], [3.756, 5.888, 17.687], [2.096, 5.369, 16.612], [0.96, 6.972, 16.611], [2.174, 3.794, 20.66], [4.958, 7.388, 18.346], [1.058, 9.046, 20.936], [8.895, 10.799, 22.038], [7.193, 1.976, 16.932], [7.418, 7.3, 20.659], [8.158, 9.118, 15.17], [8.334, 5.632, 15.425], [7.749, 9.05, 22.473], [6.304, 5.551, 20.957], [10.144, 10.8, 20.451], [5.094, 2.416, 12.732], [0.495, 2.069, 18.676], [8.235, 3.52, 17.757], [1.324, 10.915, 13.406], [3.784, 9.279, 13.378], [2.817, 4.807, 14.686], [9.132, 3.873, 14.191], [0.636, 3.917, 16.732], [8.279, 11.048, 17.836], [4.609, 3.358, 14.514], [9.124, 7.256, 14.126], [9.738, 10.864, 14.46], [5.629, 4.614, 11.448]]}, "notes_on_the_results": {"known_limit": "Where our DFT code holds a lanthanide's 4f shell in the core, it uses pslibrary's PAW files with an added f projector. That projector was set by agreement with VASP, so a repeat in VASP isn't wholly independent. "}, "run_times": ["melt and quench of 2 cells with the learned potential PET-MAD, 64 runs (154 atoms): 2,453 to 8,651 s each on 4 vCPUs (AMD EPYC, Intel Xeon).", "r²SCAN relaxation in our DFT code, 128 runs (154 atoms): 119 to 1,497 s each on 16 vCPUs (AMD EPYC, Intel Xeon).", "HSE06 single point in our DFT code, 4 runs (154 atoms): 420 to 805 s each on 16 vCPUs (AMD EPYC, Intel Xeon)."]}